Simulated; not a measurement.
{"material": "Cu(111) on V₂O₅(001) (shcherbinaite structure)", "family": "metal films on oxides and halides", "design": {"metal": "Cu(111)", "substrate": "V2O5(001)"}, "interface": "Cu(111) on V₂O₅(001) (shcherbinaite structure)", "metal_structure": "fcc", "model": "A clean film on a clean face, at 0 K. It is strained to a common cell with at least six of its atoms to a layer, and never to a smaller one or a multiple of that, even where the two lattices match, so it usually meets the face at many different sites. The work of adhesion is the work to part them, or twice the metal's surface energy if that is less. The contact angle follows from it by the Young–Dupré equation.", "method": "r²SCAN+rVV10 with PAW at 450 eV, in the DFT code. The learned potential PET-MAD searched for the face's reconstruction and the film's placing, and DFT relaxed the lowest that it found, with the ceramic's lower half held and the film's outer layers rigid. There is no dipole correction. Each material's crystal and surface energy, and an insulator's band edges, were calculated once beforehand, and aren't among this design's timed runs.", "check_against_measurements": {"summary": "The work of adhesion was compared with published wetting, mostly read at second hand (Harding 1970, Ogino 1973, Li 1992, Gladkikh 2015, and others). Nearly all is of liquid drops, whose works were divided by 0.78, the median ratio of the liquids' measured tensions to the calculated surface energies. On 46 pairs, changes were 0.73 J/m² off, against 0.84 for predicting none, but changes of substrate alone were no better than predicting none, and Fe, Co and Ni on silica came out about 1 J/m² too low. So the least change is supported only for a change of metal. A single contact angle, fitted to all pairs, does better, at 0.60. Pairs that reacted in the laboratory were left out, though some are allowed here, such as Ti on MgO. The angle was not scored, and the height and the barrier are unchecked. Three pairs that were found later, on Y₂O₃ and BaTiO₃, were missed by 0.4 to 0.6 J/m², and leave those figures nearly as they are. Only 16 of the listed crystals were compared, so the rest are unchecked, as are films of Sb, Bi and compounds.", "properties": {"work of adhesion": {"bar": "missed, with an error in a change of 0.73 J/m² where at most 0.45 was allowed, and 73% of signs right where 80% were needed", "least_change_taken_as_resolved": "0.8 J/m²"}}, "failed": {"a work of adhesion's change between two substrates": "an error in a change of 0.68 J/m², against a bar of 0.45 and 0.60 for predicting no change"}}, "known_limit": "The work to part is the strained film's, while the metal's surface energy is the unstrained one. The contact angle, the cap on the work of adhesion and any interface energy therefore mix the two, and may be biased where the strain changes the film's area by over 5%, as it does in this cell. The size of that bias wasn't calculated.", "warnings": ["A barrier below about 1 eV may be no barrier at all, since r²SCAN's Fermi level stops near its own conduction edge, which lies up to 0.8 eV below HSE06's.", "There is no Hubbard U, and no spin unless the metal is a magnet, so electrons that pass to the oxide's cations are poorly described."], "work_of_adhesion_J_per_m2": 1.08, "work_to_part_J_per_m2": 1.08, "work_to_part_before_sides_relax_J_per_m2": 1.64, "work_to_part_by_PET_MAD_J_per_m2": 0.73, "contact_angle_degrees": 115, "metal_surface_energy_J_per_m2": 1.85, "ceramic_surface_energy_mean_of_both_faces_J_per_m2": 0.26, "first_layer_above_highest_ceramic_atom_angstrom": 1.35, "first_layer_to_nearest_ceramic_atom": {"Cu–O": {"least_angstrom": 1.94, "mean_angstrom": 2.57}, "Cu–V": {"least_angstrom": 3.36, "mean_angstrom": 3.7}}, "in_the_top_angstrom_of_a_cell_of_the_bare_face": "2 O", "area_angstrom2": 81.7, "film_principal_strains": [0.0619, 0.0013], "angle_as_laid_between_film_shortest_in_plane_bond_and_face_shortest_repeat_degrees": 18.1, "k_mesh": [4, 2, 1], "electron_barrier_with_HSE06_edges_eV": 0.47, "ceramic_HSE06_gap_on_its_mesh_eV": 3.27, "barrier_range_over_the_middle_atoms_eV": 0.44, "barrier_definition": "The bulk's HSE06 conduction edge, lined up on the electrostatic potential at the slab's middle atoms, less the slab's r²SCAN+rVV10 Fermi level. The range is the span of those atoms' line-ups. That span is between single sites of a thin, relaxed slab, and isn't the mean's error. In 173 test designs the innermost atoms alone moved the mean by at most about 0.25 eV.", "bulk_HSE06_and_r2SCAN_edges_seconds_on_16_CPUs": 74, "crystals": ["V₂O₅ is indexed in Pmmn, with a = 3.537 Å, b = 11.553 Å, c = 4.222 Å, as DFT relaxed it. It started from the Crystallography Open Database's entry 2020756, which PET-MAD relaxed first."], "structure_relaxed_by_PET_MAD": {"cell_angstrom": [[7.074, 0.0, 0.0], [0.0, 11.553, 0.0], [0.0, 0.0, 26.908]], "elements": ["O", "O", "O", "O", "V", "V", "V", "V", "O", "O", "O", "O", "O", "O", "O", "O", "O", "O", "O", "O", "V", "V", "V", "V", "O", "O", "O", "O", "O", "O", "O", "O", "V", "V", "V", "V", "O", "O", "O", "O", "O", "O", "O", "O", "O", "O", "O", "O", "V", "V", "V", "V", "O", "O", "O", "O", "Cu", "Cu", "Cu", "Cu", "Cu", "Cu", "Cu", "Cu", "Cu", "Cu", "Cu", "Cu", "Cu", "Cu", "Cu", "Cu", "Cu", "Cu", "Cu", "Cu", "Cu", "Cu", "Cu", "Cu", "Cu", "Cu", "Cu", "Cu", "Cu", "Cu", "Cu", "Cu", "Cu", "Cu", "Cu", "Cu", "Cu", "Cu", "Cu", "Cu", "Cu", "Cu", "Cu", "Cu", "Cu", "Cu", "Cu", "Cu", "Cu", "Cu", "Cu", "Cu", "Cu", "Cu", "Cu", "Cu"], "positions_angstrom": [[1.769, 7.508, 5.5], [5.306, 7.508, 5.5], [1.769, 4.046, 5.501], [5.306, 4.046, 5.501], [1.769, 7.501, 7.059], [5.306, 7.501, 7.059], [1.769, 4.054, 7.06], [5.306, 4.054, 7.06], [1.769, 5.778, 7.499], [5.306, 5.778, 7.499], [0.0, 3.637, 7.532], [3.537, 3.637, 7.532], [0.0, 7.918, 7.531], [3.538, 7.918, 7.531], [1.769, 2.05, 7.565], [5.306, 2.05, 7.565], [1.769, 9.505, 7.565], [5.306, 9.505, 7.565], [0.0, 0.001, 7.566], [3.537, 0.001, 7.566], [0.0, 9.844, 8.079], [3.537, 9.844, 8.079], [0.0, 1.71, 8.079], [3.537, 1.71, 8.079], [0.0, 9.858, 9.652], [3.537, 9.858, 9.652], [0.0, 1.695, 9.652], [3.537, 1.695, 9.652], [1.768, 7.472, 9.777], [5.306, 7.472, 9.777], [1.768, 4.081, 9.777], [5.306, 4.081, 9.777], [1.771, 7.478, 11.343], [5.308, 7.478, 11.346], [1.763, 4.084, 11.344], [5.301, 4.083, 11.345], [1.739, 5.779, 11.9], [5.341, 5.779, 11.9], [7.07, 3.71, 11.885], [3.531, 3.766, 11.9], [7.083, 7.844, 11.889], [3.542, 7.793, 11.894], [1.78, 2.101, 11.767], [5.278, 2.11, 11.799], [1.796, 9.457, 11.756], [5.302, 9.45, 11.809], [7.064, 11.549, 11.704], [3.543, 11.564, 12.022], [7.095, 9.849, 12.117], [3.544, 9.812, 12.196], [7.067, 1.704, 12.1], [3.521, 1.762, 12.214], [7.157, 9.997, 13.803], [3.513, 9.723, 13.92], [7.085, 1.543, 13.776], [3.48, 1.857, 13.947], [6.48, 9.016, 15.355], [11.03, 8.22, 15.29], [8.507, 7.394, 15.385], [6.968, 11.594, 15.278], [4.482, 10.744, 15.382], [9.015, 9.896, 15.323], [7.477, 14.158, 15.36], [4.978, 13.248, 15.348], [9.506, 12.407, 15.373], [7.992, 16.559, 15.35], [5.462, 15.761, 15.382], [10.011, 14.947, 15.293], [5.973, 18.158, 15.353], [10.53, 17.36, 15.349], [7.955, 8.88, 17.346], [5.407, 8.065, 17.32], [9.98, 7.232, 17.341], [8.45, 11.349, 17.304], [5.94, 10.536, 17.328], [10.458, 9.695, 17.361], [8.953, 13.829, 17.344], [6.425, 12.994, 17.325], [10.992, 12.164, 17.351], [9.465, 16.285, 17.323], [6.939, 15.474, 17.348], [4.402, 14.647, 17.344], [7.429, 17.958, 17.362], [4.904, 17.132, 17.364], [9.41, 8.643, 19.352], [6.884, 7.818, 19.352], [4.357, 6.993, 19.352], [9.916, 11.119, 19.352], [7.389, 10.294, 19.352], [4.863, 9.468, 19.352], [10.421, 13.595, 19.352], [7.894, 12.769, 19.352], [5.368, 11.944, 19.352], [10.926, 16.07, 19.352], [8.4, 15.245, 19.352], [5.873, 14.42, 19.352], [8.905, 17.721, 19.352], [6.378, 16.896, 19.352], [6.379, 9.193, 21.408], [10.926, 8.368, 21.408], [8.4, 7.543, 21.408], [6.884, 11.669, 21.408], [4.357, 10.844, 21.408], [8.905, 10.019, 21.408], [7.389, 14.145, 21.408], [4.863, 13.32, 21.408], [9.41, 12.494, 21.408], [7.894, 16.62, 21.408], [5.368, 15.795, 21.408], [9.916, 14.97, 21.408], [5.873, 18.271, 21.408], [10.421, 17.446, 21.408]]}, "structure_relaxed_by_DFT": {"cell_angstrom": [[7.074, 0.0, 0.0], [0.0, 11.553, 0.0], [0.0, 0.0, 26.908]], "elements": ["O", "O", "O", "O", "V", "V", "V", "V", "O", "O", "O", "O", "O", "O", "O", "O", "O", "O", "O", "O", "V", "V", "V", "V", "O", "O", "O", "O", "O", "O", "O", "O", "V", "V", "V", "V", "O", "O", "O", "O", "O", "O", "O", "O", "O", "O", "O", "O", "V", "V", "V", "V", "O", "O", "O", "O", "Cu", "Cu", "Cu", "Cu", "Cu", "Cu", "Cu", "Cu", "Cu", "Cu", "Cu", "Cu", "Cu", "Cu", "Cu", "Cu", "Cu", "Cu", "Cu", "Cu", "Cu", "Cu", "Cu", "Cu", "Cu", "Cu", "Cu", "Cu", "Cu", "Cu", "Cu", "Cu", "Cu", "Cu", "Cu", "Cu", "Cu", "Cu", "Cu", "Cu", "Cu", "Cu", "Cu", "Cu", "Cu", "Cu", "Cu", "Cu", "Cu", "Cu", "Cu", "Cu", "Cu", "Cu", "Cu", "Cu"], "positions_angstrom": [[1.769, 7.508, 5.5], [5.306, 7.508, 5.5], [1.769, 4.046, 5.501], [5.306, 4.046, 5.501], [1.769, 7.501, 7.059], [5.306, 7.501, 7.059], [1.769, 4.054, 7.06], [5.306, 4.054, 7.06], [1.769, 5.778, 7.499], [5.306, 5.778, 7.499], [0.0, 3.637, 7.532], [3.537, 3.637, 7.532], [0.0, 7.918, 7.531], [3.538, 7.918, 7.531], [1.769, 2.05, 7.565], [5.306, 2.05, 7.565], [1.769, 9.505, 7.565], [5.306, 9.505, 7.565], [0.0, 0.001, 7.566], [3.537, 0.001, 7.566], [0.0, 9.844, 8.079], [3.537, 9.844, 8.079], [0.0, 1.71, 8.079], [3.537, 1.71, 8.079], [0.0, 9.858, 9.652], [3.537, 9.858, 9.652], [0.0, 1.695, 9.652], [3.537, 1.695, 9.652], [1.768, 7.472, 9.777], [5.306, 7.472, 9.777], [1.768, 4.081, 9.777], [5.306, 4.081, 9.777], [1.778, 7.474, 11.346], [5.319, 7.478, 11.35], [1.762, 4.073, 11.347], [5.305, 4.074, 11.348], [1.756, 5.774, 11.884], [5.328, 5.778, 11.887], [7.072, 3.708, 11.905], [3.529, 3.746, 11.905], [7.094, 7.839, 11.913], [3.547, 7.809, 11.898], [1.776, 2.073, 11.744], [5.279, 2.095, 11.777], [1.8, 9.477, 11.724], [5.317, 9.457, 11.812], [7.06, 11.539, 11.705], [3.552, 11.562, 11.971], [7.113, 9.842, 12.114], [3.55, 9.81, 12.176], [7.065, 1.696, 12.083], [3.519, 1.752, 12.2], [7.233, 10.031, 13.811], [3.478, 9.753, 13.897], [7.065, 1.494, 13.765], [3.479, 1.819, 13.933], [6.458, 8.995, 15.294], [11.018, 8.203, 15.241], [8.494, 7.376, 15.331], [6.951, 11.583, 15.192], [4.474, 10.737, 15.333], [8.987, 9.872, 15.258], [7.476, 14.154, 15.307], [4.982, 13.248, 15.302], [9.499, 12.384, 15.327], [7.982, 16.547, 15.283], [5.458, 15.751, 15.334], [9.999, 14.943, 15.239], [5.96, 18.144, 15.284], [10.517, 17.347, 15.274], [7.953, 8.863, 17.276], [5.399, 8.05, 17.258], [9.97, 7.218, 17.273], [8.441, 11.333, 17.239], [5.935, 10.519, 17.257], [10.443, 9.681, 17.284], [8.952, 13.816, 17.277], [6.42, 12.974, 17.255], [10.987, 12.154, 17.288], [9.458, 16.28, 17.256], [6.93, 15.466, 17.285], [4.394, 14.641, 17.278], [7.417, 17.945, 17.29], [4.894, 17.125, 17.291], [9.404, 8.653, 19.27], [6.877, 7.828, 19.27], [4.351, 7.002, 19.27], [9.909, 11.128, 19.27], [7.383, 10.303, 19.27], [4.856, 9.478, 19.27], [10.414, 13.604, 19.27], [7.888, 12.779, 19.27], [5.362, 11.954, 19.27], [10.92, 16.08, 19.27], [8.393, 15.254, 19.27], [5.867, 14.429, 19.27], [8.899, 17.73, 19.27], [6.372, 16.905, 19.27], [6.372, 9.203, 21.326], [10.92, 8.378, 21.326], [8.393, 7.552, 21.326], [6.878, 11.679, 21.326], [4.351, 10.853, 21.326], [8.899, 10.028, 21.326], [7.383, 14.154, 21.326], [4.856, 13.329, 21.326], [9.404, 12.504, 21.326], [7.888, 16.63, 21.326], [5.362, 15.805, 21.326], [9.909, 14.98, 21.326], [5.867, 18.28, 21.326], [10.414, 17.455, 21.326]]}, "notes_on_the_results": {"warnings": ["The ceramic itself would cleave for less than the work of adhesion, at 0.52 J/m²."]}, "run_times": ["search of a film's placings with PET-MAD (112 atoms): 136 s on 16 vCPUs (AMD EPYC).", "r²SCAN+rVV10 relaxation of a slab, 5 runs (56 to 112 atoms): 27 to 342 s each on 16 vCPUs (AMD EPYC, Intel Xeon).", "r²SCAN+rVV10 levels of a slab (112 atoms): 88 s on 16 vCPUs (AMD EPYC)."]}